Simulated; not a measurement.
{"formula": "Ca2SiO4", "space_group": "C2/c", "property": "effective masses", "method": {"name": "r²SCAN without spin–orbit coupling or phonons, as the bare bands' conductivity masses, averaged over each edge's carriers at 300 K", "program": "The DFT code and BoltzTraP2 26.3.1", "known_error": "We have no test on bands as narrow as its holes', whose masses depend strongly on the functional, and whose real carriers often hop as small polarons, while in our tests the electrons' masses of 12 semiconductors were 8% off HSE06's."}, "notes": ["A carrier's mass is the harmonic mean over directions.", "The distance to the next band is the least at one k-point, among the states within 0.1 eV of the edge.", "The remaining notes are on the crystal's structure and ground state.", "The gap in r²SCAN is typically 20 to 30% too narrow, by our tests."], "values": {"electron_mass_mₑ": 0.49, "electron_masses_by_direction_mₑ": {"along b": 0.44, "at 15° from the normal to the ab plane": 0.49, "at 15° from a": 0.56}, "electron_density_of_states_mass_mₑ": 0.49, "effective_density_of_conduction_states_at_300_K_per_cm3": 8.5e+18, "conduction_bottom_at": "Γ", "distance_to_the_next_conduction_band_eV": 0.69, "hole_mass_mₑ": 5.1, "hole_masses_by_direction_mₑ": {"along c": 2.1, "along b": 15, "normal to the bc plane": 20}, "hole_density_of_states_mass_mₑ": 5.7, "effective_density_of_valence_states_at_300_K_per_cm3": 3.4e+20, "valence_top_at": "Γ", "distance_to_the_next_valence_band_eV": 0.14}, "structure": {"cell": {"a": 16.389, "b": 5.401, "c": 9.981, "beta": 124.71}, "sites": [["Ca", "4c", 0.25, 0.25, 0], ["Ca", "4e", 0, 0.6378, 0.25], ["Ca", "8f", 0.1638, 0.2349, 0.5924], ["Si", "8f", 0.1066, 0.2107, 0.2099], ["O", "8f", 0.0053, 0.306, 0.4068], ["O", "8f", 0.1159, 0.0781, 0.767], ["O", "8f", 0.1677, 0.3934, 0.3704], ["O", "8f", 0.1706, 0.2228, 0.1279]], "relaxed_in": "r²SCAN", "starting_structure": "a calculated one from the Alexandria database"}, "ground_state": {"method": "r²SCAN", "program": "dft", "energy_above_hull_meV_per_atom": 57, "magnetic_order": "none"}, "notes_on_the_results": {"notes": ["The remaining notes are on the crystal's structure and ground state.", "The crystal lies 57 meV per atom above another structure of this formula, a measured one (COD 9014595) in space group Pnma."]}, "run_times": {"this_property": ["r²SCAN single point with band energies, 6 runs (28 atoms, 36 k-points): from 11 s (bands at 43 k-points) to 31 s (bands at 320 k-points) on 16 vCPUs (AMD EPYC), summing to 2.1 min.", "BoltzTraP2, band interpolation and Boltzmann transport (28 atoms, 5 bands, 595 irreducible k-points): 15 s on 4 vCPUs (AMD EPYC).", "Together these used 35 vCPU-minutes."]}}